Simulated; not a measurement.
{"formula": "PbSe", "space_group": "Fm-3m", "property": "point defect", "of": {"defect": "Tl on Pb's site"}, "method": {"name": "HSE06 supercell at one k-point, with the atoms relaxed from where r²SCAN+rVV10 left them after a search in PBEsol, and corrected for its size, with r²SCAN+rVV10's changes of energy in a larger supercell of 128 atoms", "program": "VASP 6.6.1, with our DFT code for the band gap and the permittivities, and pydefect 0.10.1 for the correction", "known_error": "Only two deep acceptors' levels were checked, which were 0.06 and 0.13 eV deeper than measured; those tests had no larger supercell and no relaxation in the hybrid."}, "notes": ["Spin–orbit coupling is left out, and could move a level in the 6p shell of Tl by half an eV or more, though hardly one in its 6s shell.", "Only the nearest neighbours are listed, so longer bonds may be left out.", "A shallow level's depth isn't the hybrid's own, since the model takes its mass and permittivity from the study in r²SCAN.", "The remaining notes are on the crystal's structure and ground state.", "Without spin–orbit coupling, the gap in r²SCAN+rVV10 of a compound of Pb, Bi or Po can be far wider than the real one, as it is in PbTe and Bi₂Te₃.", "With spin–orbit coupling a gap in r²SCAN+rVV10 is usually too narrow, so it needn't be nearer the real one than the gap without."], "values": {"host_band_gap_eV": 0.72, "stable_charges": [0, -1], "transition_levels": [{"charges": "0/-1", "above_valence_band_eV": 0.0, "below_conduction_band_eV": 0.72, "kind": "shallow acceptor"}]}, "structure": {"cell": {"a": 6.14}, "sites": [["Pb", "4a", 0, 0, 0], ["Se", "4b", 0.5, 0.5, 0.5]], "relaxed_in": "r²SCAN+rVV10", "starting_structure": "a measured one from the Crystallography Open Database"}, "ground_state": {"method": "r²SCAN+rVV10", "program": "our DFT code", "energy_above_hull_meV_per_atom": 0, "magnetic_order": "none"}, "notes_on_the_results": {"notes": ["Charges from +1 to −1 were calculated, in a supercell of 54 atoms whose images lie 13.0 Å apart. There, at one mean-value k-point, away from Γ, VASP relaxed six defect structures with PBEsol, and then, with r²SCAN+rVV10, the best at each charge that the defect held. A relaxation stops, often at its first step in the second functional, once it is predicted to gain under 4 meV more in the first or 8 meV in the second, and that gain is counted. One that runs out of steps may have up to 50 meV left. The size correction (after Kumagai and Oba) uses a static permittivity of over 200.", "VASP then relaxed the perfect cell and three of the defect's structures in HSE06, on the same lattice but without dispersion forces. The perfect cell's atoms hardly moved. The valence-band top is the perfect cell's highest level, moved by r²SCAN's step from its k-point to the true top, and the gap of 0.7 eV is HSE06's by our DFT code. Spin–orbit coupling is left out, and may narrow that gap by up to about 1 eV.", "With r²SCAN+rVV10, VASP also relaxed the states that are stable or nearly so in a larger supercell, of 128 atoms whose images lie 17.4 Å apart, and corrected them likewise. That changed their energies by +0.20 eV at +1 and −0.02 eV at −1. HSE06 wasn't run in that cell, and its energies at those charges are given the same changes.", "As the Fermi level rises through the gap, the defect's charge goes from 0 to −1. (0/−1) is shallow: no deeper state of its hole was found, and a hydrogen-like model with a calculated band mass of 0.15 free-electron masses binds it by under 0.01 eV. No positive state was found to be stable in the gap (though the crossing (+1/−1) lies only 0.12 eV inside the valence band).", "Counting from the valence-band top, the study from r²SCAN+rVV10's energies, in the same gap, has (0/−1) shallow, under 0.01 eV from the valence-band top by a hydrogen-like model.", "At a charge of −1, it has 6 Se at 3.18 Å, where Pb had 6 Se at 3.07 Å.", "The defect's own relaxation in HSE06 gained 0.04 eV at +1, 0.00 eV at 0 and 0.00 eV at −1.", "The remaining notes are on the crystal's structure and ground state.", "An estimate puts this formula's other structure higher. It rests on a stored DFT result in our DFT code's r²SCAN+rVV10."]}, "run_times": {"this_property": ["Our DFT code, r²SCAN single point, 2 runs (2 atoms): 3 s (6×6×6 k-mesh) and 5 s (9×9×9 k-mesh) on 4 vCPUs.", "Our DFT code, r²SCAN single point with band energies, 3 runs (2 atoms, 7×7×7 k-mesh): from 3 s (bands at 3 k-points) to 5 s (bands at 4 k-points) on 4 vCPUs, summing to 13 s.", "Our DFT code, HSE06 single point (2 atoms, 6×6×6 k-mesh): 5 s on 16 vCPUs (AMD EPYC).", "Our DFT code, r²SCAN DFPT Γ-point phonons, permittivity and Born charges with their ground state (2 atoms, 9×9×9 k-mesh, 9×9×9 k-mesh for the density and further k-points of its own for the field's response): 30 s on 4 vCPUs (Intel Xeon).", "Our DFT code, r²SCAN DFPT Γ-point phonons with their ground state (2 atoms, 14×14×14 k-mesh): 6 s on 16 vCPUs (AMD EPYC).", "pydefect, finite-size charge corrections, 14 runs: 1 to 3 s each on 4 vCPUs, summing to 28 s.", "Its runs, timed or not, include those on the perfect crystal, and the semilocal search for the defect's structures."]}}